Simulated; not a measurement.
{"formula": "Y3Ag3SnS8", "space_group": "R-3m", "property": "spin–orbit splittings at the band edges", "method": {"name": "r²SCAN with spin–orbit coupling", "program": "dft", "known_error": "In our tests on 11 semiconductors with no atom heavier than tellurium, r²SCAN's split-off energies were typically 5% under the measured ones (in Carrier and Wei, arXiv:cond-mat/0403409), while its gaps are usually too narrow, and its spin splittings have had only one test against measurement (Sakano et al., arXiv:1205.3005)."}, "notes": ["The bands, and so the gap, were made self-consistent with spin–orbit coupling, with no atom moved.", "The crystal has an inversion, which with time reversal keeps every level twofold, so no band's spins are split.", "Coordinates of k are in the reciprocal axes of the conventional cell.", "The remaining notes are on the crystal's structure and ground state.", "r²SCAN puts Cu's and Ag's filled d levels too high, so such a compound's gap is typically 0.6 to 1.1 eV too narrow, and can close."], "values": {"r²SCAN_gap_without_the_coupling_eV": 0.44, "r²SCAN_gap_with_the_coupling_eV": 0.44, "valence_top_at": "zone-boundary point k = (0.5, 0, 0.5)", "conduction_bottom_at": "Γ", "valence_spin_splitting_meV": 0, "valence_spin_splitting_coefficient_α_eV_Å": 0, "conduction_spin_splitting_meV": 0, "conduction_spin_splitting_coefficient_α_eV_Å": 0}, "structure": {"cell": {"a": 7.89, "c": 18.86}, "sites": [["Ag", "9d", 0.5, 0, 0.5], ["Y", "9e", 0.5, 0, 0], ["Sn", "3a", 0, 0, 0], ["S", "6c", 0, 0, 0.2554], ["S", "18h", 0.1564, 0.8436, 0.0779]], "relaxed_in": "r²SCAN", "starting_structure": "a calculated one from the Alexandria database"}, "ground_state": {"method": "r²SCAN", "program": "dft", "energy_above_hull_meV_per_atom": 43, "magnetic_order": "none"}, "notes_on_the_results": {"notes": ["Without the coupling, neither edge is a threefold level that lies clear of the other bands, so no split-off energy is given."]}, "run_times": {"this_property": ["r²SCAN+SOC single point with band energies (15 atoms, 50 k-points, with a search for the band edges over many further k-points): 15 s on 16 vCPUs (AMD EPYC)."]}}